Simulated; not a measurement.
{"material": "amorphous Ge₆₇Ta₁₆Ti₁₀Al₇ oxide", "family": "optical oxide films and glasses", "design": {"base": "Ge", "second": "Al", "second_percent": 7, "third": "Ti", "third_percent": 10, "fourth": "Ta", "fourth_percent": 16}, "nominal_atomic_percent": {"Al": 2.3, "Ge": 22.0, "O": 67.16, "Ta": 5.25, "Ti": 3.28}, "method": "One cell of this glass, which learned potentials quenched from the melt and DFT then relaxed. One cell's values scatter about the glass's. Springs kept the hot anions from pairing. So fast a quench leaves more disorder than a real glass has, and the composition may really crystallise or unmix. VASP then calculated the cells in r²SCAN+rVV10 at one k-point, without spin. A cell counts as relaxed if no force is over 0.15 eV/Å. A learned potential proposes how the ions follow a strain or a field, and directions in which it slides are pinned. That can leave one cell's modulus a fifth too high. The moduli are Voigt's averages, an upper bound. Neighbours are counted within 1.32 times the cation's usual distance to its three nearest anions, and their means are over the cations. The mean bond length averages each kind of bond's median. The formation energy is from the elements' crystals and molecules, whose runs had their own cutoff and k-meshes, with no correction. The electrons' responses are plain r²SCAN's. The spectrum is of independent electrons on a finer mesh, with the empty bands raised by HSE06's shift. Tauc's line is fitted where α is 30,000 to 200,000 per cm, and no gap is given where it ends well below the cells' lowest transitions. The index is at 633 nm, from ε∞ in a finite field, with that spectrum's dispersion.", "check_against_measurements": {"summary": "Against measurements on dense films and bulk glasses of oxides and oxynitrides, this method's mean error, and its root-mean-square error in a change, were: density 1% low and 5% (45 cases); Young's modulus 18% low and 21% (29 cases); index 1% high and 3% (34 cases); dielectric constant κ 3% low and 37% (76 cases); Tauc gap 13% low and 23% (31 cases, and 1 with no value). Over amorphous materials of all sorts, they were 1% high and 2% for 50 bond lengths, and 1% high and 13% for 53 coordination numbers. No formation energy or thermal conductivity was compared.", "properties": {"density": {"bar": "met", "least_change_taken_as_resolved": "12%"}, "Young's modulus": {"bar": "missed, with an error in a change of 21% (23% among films), against a bar of 11% and 64% for predicting no change", "least_change_taken_as_resolved": "26%"}, "refractive index": {"bar": "missed, with an error in a change of 4.1% among films, against a bar of 3.5% and 19% for predicting no change", "least_change_taken_as_resolved": "7%"}, "dielectric constant κ": {"bar": "missed, with an error in a change of 37% (45% among films), against a bar of 15% and 90% for predicting no change", "least_change_taken_as_resolved": "57%"}, "Tauc gap": {"bar": "missed, with an error in a change of 23%, against a bar of 9% and 39% for predicting no change", "least_change_taken_as_resolved": "26%"}, "mean bond length": {"bar": "missed, with an error in a change of 2.7% among films, against a bar of 2% and 22% for predicting no change", "least_change_taken_as_resolved": "4%"}, "mean coordination number": {"bar": "missed, with an error in a change of 13% (15% among films), against a bar of 10% and 69% for predicting no change", "least_change_taken_as_resolved": "17%"}}}, "atoms_in_the_cell": {"Al": 2, "Ge": 22, "O": 68, "Ta": 6, "Ti": 3}, "density_g_per_cm3": 4.28, "youngs_modulus_gpa": 56.033, "mean_coordination": 4.364, "mean_bond_length_angstrom": 1.798, "formation_energy_ev_per_atom": -2.191, "static_dielectric_constant": 7.819, "refractive_index": 1.757, "tauc_gap_ev": 4.918, "bulk_modulus_gpa": 31.934, "shear_modulus_gpa": 23.201, "electronic_dielectric_constant": 3.004, "hse06_gap_between_levels_at_gamma_ev": 4.896, "failures": [], "structure_from_the_learned_potential": {"cubic_cell_side_angstrom": 11.642, "positions_angstrom": {"Al": [[8.271, 10.579, 7.407], [2.201, 6.956, 0.861]], "Ge": [[10.344, 1.96, 4.299], [5.876, 9.23, 8.472], [6.739, 6.176, 9.01], [4.289, 7.461, 3.078], [7.687, 1.496, 5.904], [9.424, 0.366, 11.513], [11.294, 10.702, 8.476], [6.039, 9.846, 1.965], [11.1, 8.028, 7.146], [0.129, 10.962, 2.938], [2.638, 4.88, 4.324], [0.237, 4.859, 2.264], [1.275, 2.644, 6.033], [6.615, 1.614, 11.259], [4.084, 9.211, 5.747], [2.702, 8.843, 10.785], [0.7, 4.927, 10.639], [4.958, 10.788, 10.99], [10.015, 6.357, 4.618], [2.756, 0.189, 4.502], [2.197, 7.007, 6.577], [8.29, 3.345, 9.586]], "O": [[3.307, 10.324, 11.426], [9.221, 2.956, 3.428], [3.75, 1.292, 3.521], [5.011, 10.505, 9.289], [11.375, 0.974, 3.293], [9.929, 7.768, 8.398], [0.162, 9.894, 9.958], [4.208, 5.455, 3.873], [3.43, 6.231, 7.552], [6.615, 1.57, 4.444], [6.888, 2.168, 1.283], [10.839, 5.504, 10.045], [9.593, 10.317, 0.13], [1.668, 4.215, 2.99], [9.681, 2.659, 8.738], [1.32, 8.311, 0.117], [2.899, 8.306, 9.158], [1.806, 6.221, 5.073], [0.743, 2.966, 7.66], [10.55, 7.839, 5.46], [6.859, 5.038, 4.847], [5.424, 9.258, 6.814], [10.692, 3.947, 1.431], [6.847, 6.32, 7.243], [6.677, 2.701, 9.879], [2.21, 5.469, 9.964], [7.86, 0.498, 10.751], [7.555, 9.453, 8.514], [9.393, 1.345, 1.316], [7.484, 9.569, 2.954], [10.74, 0.992, 10.563], [2.524, 8.705, 6.345], [8.79, 3.537, 11.264], [9.456, 5.25, 5.81], [5.215, 3.455, 2.681], [1.688, 10.707, 3.689], [5.789, 11.544, 2.254], [9.664, 11.159, 8.258], [11.124, 6.012, 3.324], [7.578, 3.079, 6.587], [9.324, 1.04, 5.381], [8.711, 7.258, 3.837], [2.655, 3.614, 5.535], [10.313, 7.838, 11.435], [5.76, 6.719, 2.382], [1.815, 0.998, 5.736], [0.323, 10.515, 1.299], [0.701, 6.855, 7.469], [5.04, 0.862, 11.31], [4.549, 9.094, 2.382], [8.501, 9.74, 5.805], [7.987, 4.749, 8.607], [11.489, 3.037, 5.068], [5.498, 7.655, 9.189], [7.214, 0.269, 6.975], [0.692, 3.205, 10.471], [0.581, 0.538, 8.435], [7.894, 6.738, 10.221], [3.559, 7.263, 11.37], [0.054, 9.656, 7.131], [4.028, 10.841, 5.152], [6.158, 9.811, 0.209], [2.702, 7.07, 2.474], [5.253, 5.322, 9.59], [4.561, 7.871, 4.748], [1.023, 5.575, 0.725], [7.655, 4.602, 2.099], [10.427, 9.948, 3.533]], "Ta": [[5.54, 1.599, 2.963], [8.873, 9.131, 4.142], [11.443, 2.116, 9.166], [8.884, 3.188, 1.518], [3.746, 6.47, 9.401], [6.144, 5.036, 3.151]], "Ti": [[11.196, 9.463, 11.609], [9.684, 6.965, 10.024], [7.755, 4.896, 6.474]]}}, "structure_relaxed_by_dft": {"cubic_cell_side_angstrom": 11.548, "positions_angstrom": {"Al": [[8.225, 10.492, 7.463], [2.259, 6.931, 0.811]], "Ge": [[10.248, 1.976, 4.291], [5.827, 9.191, 8.475], [6.708, 6.161, 8.931], [4.215, 7.414, 3.069], [7.616, 1.517, 5.95], [9.335, 0.339, 11.297], [11.33, 10.647, 8.398], [5.907, 9.77, 1.957], [11.032, 7.943, 7.129], [0.076, 10.835, 3.041], [2.647, 4.884, 4.27], [0.276, 4.832, 2.203], [1.288, 2.678, 5.94], [6.529, 1.617, 11.127], [4.1, 9.146, 5.741], [2.149, 9.189, 10.341], [0.712, 4.9, 10.507], [4.737, 10.75, 10.887], [9.97, 6.283, 4.57], [2.739, 0.189, 4.481], [2.249, 6.925, 6.601], [8.239, 3.319, 9.436]], "O": [[3.025, 10.435, 11.189], [9.062, 2.866, 3.39], [3.705, 1.307, 3.491], [4.881, 10.478, 9.186], [11.273, 0.964, 3.293], [9.896, 7.783, 8.445], [0.451, 9.794, 9.896], [4.203, 5.488, 3.786], [3.517, 6.203, 7.512], [6.56, 1.549, 4.476], [6.854, 2.167, 1.244], [10.7, 5.398, 9.945], [9.541, 10.16, 11.355], [1.711, 4.188, 2.929], [9.618, 2.589, 8.6], [1.354, 8.231, 0.048], [2.904, 8.235, 9.143], [1.787, 6.174, 5.077], [0.741, 2.994, 7.566], [10.436, 7.764, 5.463], [6.848, 5.013, 4.75], [5.454, 9.212, 6.793], [10.637, 3.848, 1.449], [6.897, 6.368, 7.163], [6.613, 2.707, 9.746], [2.113, 5.384, 9.652], [7.741, 0.463, 10.593], [7.507, 9.418, 8.608], [9.333, 1.231, 1.251], [7.354, 9.459, 2.948], [10.718, 0.913, 10.415], [2.527, 8.64, 6.306], [8.774, 3.432, 11.115], [9.433, 5.153, 5.758], [5.21, 3.471, 2.647], [1.685, 10.586, 3.668], [5.776, 11.488, 2.228], [9.672, 11.014, 8.285], [11.057, 6.015, 3.238], [7.45, 3.097, 6.639], [9.28, 1.092, 5.456], [8.614, 7.16, 3.833], [2.709, 3.586, 5.458], [10.249, 7.642, 11.498], [5.738, 6.772, 2.33], [1.74, 1.0, 5.668], [0.144, 10.256, 1.416], [0.72, 6.782, 7.472], [4.926, 0.917, 11.221], [4.389, 9.09, 2.395], [8.369, 9.634, 5.875], [8.022, 4.791, 8.536], [11.418, 3.101, 4.959], [5.484, 7.609, 9.177], [7.196, 0.299, 7.058], [0.685, 3.157, 10.415], [0.731, 0.549, 8.36], [7.818, 6.694, 10.215], [3.631, 6.732, 11.342], [0.134, 9.565, 7.08], [4.024, 10.793, 5.163], [5.925, 9.739, 0.187], [2.602, 7.076, 2.476], [5.287, 5.226, 9.466], [4.619, 7.845, 4.716], [1.017, 5.562, 0.671], [7.666, 4.608, 1.991], [10.261, 9.883, 3.647]], "Ta": [[5.505, 1.618, 2.972], [8.706, 9.031, 4.197], [11.395, 2.122, 9.063], [8.824, 3.108, 1.465], [3.768, 6.4, 9.472], [6.159, 5.068, 3.04]], "Ti": [[11.057, 9.25, 0.056], [9.586, 6.864, 9.998], [7.705, 4.902, 6.396]]}}, "run_times": ["melt and quench on the learned potential PET-MAD-S 1.6 (with VASP's single points, to correct its pressure), 6 runs (97 to 101 atoms): 5,868 to 7,641 s each on 4 vCPUs (Intel Xeon).", "r²SCAN+rVV10 relaxation in VASP, 6 runs (97 to 101 atoms): 1,033 to 4,757 s each on 16 vCPUs (AMD EPYC, Intel Xeon).", "r²SCAN response to a field in VASP, 4 runs (97 to 101 atoms): 1,451 to 3,905 s each on 16 vCPUs (AMD EPYC, Intel Xeon).", "r²SCAN response to a field in VASP (again, by damped steps, as the Born charges had missed their sum rule) (100 atoms): 2,806 s on 16 vCPUs (Intel Xeon).", "r²SCAN+rVV10 force constants in VASP, 4 runs (97 to 101 atoms): 945 to 2,093 s each on 16 vCPUs (AMD EPYC, Intel Xeon).", "r²SCAN+rVV10 elastic constants in VASP, 6 runs (97 to 101 atoms): 1,925 to 3,118 s each on 16 vCPUs (AMD EPYC, Intel Xeon).", "HSE06 levels in VASP, 4 runs (97 to 101 atoms): 328 to 445 s each on 16 vCPUs (AMD EPYC, Intel Xeon).", "r²SCAN optical spectrum in VASP, 4 runs (97 to 101 atoms): 662 to 2,069 s each on 16 vCPUs (AMD EPYC, Intel Xeon)."]}